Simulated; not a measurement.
{"series": "Ions by the loss of Me from MMeF3, in the gas", "what_changes": "the central atom, M", "about": "These values are gathered from the members' own records, and the series may have further members that aren't given here. A pair of members is compared in the methods that have both. The methods disagree on it if two put it in opposite orders, each by more than any stated margin, and it's otherwise too close to tell if one is within that margin. Signs are counted likewise. A percentage is null where the mean size is within the margin. Agreement between methods doesn't show that they're right.", "quantities": [{"quantity": "the threshold at 0 K of dissociative attachment, with the electron on what is lost, in eV", "methods_and_checks": ["A threshold is the least energy that an electron has to bring for the parts at rest, with no barrier or resonance calculated, and a negative one means that the step gives out energy. Single points in PySCF, in a triple-zeta basis with diffuse functions (quadruple zeta for CCSD(T)), on ωB97X-D3(BJ) structures, with a shared spin–orbit shift and, unless the value is vertical, zero-point energy. A member may never have been made. Each ion has the lowest form that any start reached. Other isomers weren't searched for, and may lie lower. Thresholds of attachment aren't checked against measurements."], "members": [{"member": "e⁻ + TiMeF3 → TiF3 + CH3⁻", "ωB97M-V": 2.33, "PBE0-D3(BJ)": 2.48, "r²SCAN-D4": 2.66, "B2GP-PLYP-D3(BJ)": 2.48, "CCSD(T)": 2.46}, {"member": "e⁻ + ZrMeF3 → ZrF3 + CH3⁻", "ωB97M-V": 3.12, "PBE0-D3(BJ)": 3.16, "r²SCAN-D4": 3.1, "B2GP-PLYP-D3(BJ)": 3.17, "CCSD(T)": 3.09}, {"member": "e⁻ + HfMeF3 → HfF3 + CH3⁻", "ωB97M-V": 3.45, "PBE0-D3(BJ)": 3.44, "r²SCAN-D4": 3.37, "B2GP-PLYP-D3(BJ)": 3.45, "CCSD(T)": 3.36}, {"member": "e⁻ + MoMeF3 → MoF3 + CH3⁻", "ωB97M-V": 2.2, "PBE0-D3(BJ)": 2.33, "r²SCAN-D4": 2.39, "B2GP-PLYP-D3(BJ)": 2.31, "CCSD(T)": 2.19}, {"member": "e⁻ + RuMeF3 → RuF3 + CH3⁻", "note": "The singlet of RuMeF3 lies too close to its triplet to be sure of its spin.", "ωB97M-V": 1.97, "PBE0-D3(BJ)": 2.12, "r²SCAN-D4": 2.26, "B2GP-PLYP-D3(BJ)": 2.1, "CCSD(T)": 2.04}, {"member": "e⁻ + IrMeF3 → IrF3 + CH3⁻", "note": "The doublet of IrMeF3 lies too close to its quartet to be sure of its spin.", "ωB97M-V": 2.04, "PBE0-D3(BJ)": 2.27, "r²SCAN-D4": 2.44, "B2GP-PLYP-D3(BJ)": 2.18, "CCSD(T)": 2.06}, {"member": "e⁻ + SiMeF3 → SiF3 + CH3⁻", "ωB97M-V": 4.39, "PBE0-D3(BJ)": 4.3, "r²SCAN-D4": 4.18, "B2GP-PLYP-D3(BJ)": 4.32, "CCSD(T)": 4.32}, {"member": "e⁻ + GeMeF3 → GeF3 + CH3⁻", "ωB97M-V": 3.6, "PBE0-D3(BJ)": 3.65, "r²SCAN-D4": 3.52, "B2GP-PLYP-D3(BJ)": 3.71, "CCSD(T)": 3.72}, {"member": "e⁻ + SnMeF3 → SnF3 + CH3⁻", "ωB97M-V": 3.0, "PBE0-D3(BJ)": 3.03, "r²SCAN-D4": 2.88, "B2GP-PLYP-D3(BJ)": 3.07, "CCSD(T)": 3.08}], "agreement": {"margin": 0.05, "all methods": {"on_each_member's_sign": {"agree": 9, "disagree": 0}, "on_each_pair's_order": {"agree": 33, "disagree": 0, "too_close_to_tell": 3}}, "PBE0-D3(BJ) against ωB97M-V": {"on_each_member's_sign": {"agree": 9, "disagree": 0}, "on_each_pair's_order": {"agree": 36, "disagree": 0}, "mean_difference": 0.0756, "mean_absolute_difference_as_percent_of_the_mean_size": 3.4, "mean_absolute_difference_in_changes_between_members_as_percent_of_their_mean_size": 11.8}, "r²SCAN-D4 against ωB97M-V": {"on_each_member's_sign": {"agree": 9, "disagree": 0}, "on_each_pair's_order": {"agree": 35, "disagree": 0, "too_close_to_tell": 1}, "mean_difference": 0.0778, "mean_absolute_difference_as_percent_of_the_mean_size": 6.6, "mean_absolute_difference_in_changes_between_members_as_percent_of_their_mean_size": 27.2}, "B2GP-PLYP-D3(BJ) against ωB97M-V": {"on_each_member's_sign": {"agree": 9, "disagree": 0}, "on_each_pair's_order": {"agree": 36, "disagree": 0}, "mean_difference": 0.0767, "mean_absolute_difference_as_percent_of_the_mean_size": 3.2, "mean_absolute_difference_in_changes_between_members_as_percent_of_their_mean_size": 8.5}, "CCSD(T) against ωB97M-V": {"on_each_member's_sign": {"agree": 9, "disagree": 0}, "on_each_pair's_order": {"agree": 34, "disagree": 0, "too_close_to_tell": 2}, "mean_difference": 0.0244, "mean_absolute_difference_as_percent_of_the_mean_size": 2.4, "mean_absolute_difference_in_changes_between_members_as_percent_of_their_mean_size": 9.9}}}, {"quantity": "the threshold at 0 K of dissociative ionisation, in eV", "methods_and_checks": ["A threshold is the least energy that an electron has to bring for the parts at rest, with no barrier or resonance calculated, and a negative one means that the step gives out energy. Single points in PySCF, in a triple-zeta basis with diffuse functions (quadruple zeta for CCSD(T)), on ωB97X-D3(BJ) structures, with a shared spin–orbit shift and, unless the value is vertical, zero-point energy. A member may never have been made. Each ion has the lowest form that any start reached. Other isomers weren't searched for, and may lie lower. The check that follows covers only the members that are marked as within it. On 16 measured thresholds of dissociative ionisation (of halomethanes, three hydrides and three carbonyls), ωB97M-V is off by a mean of 0.25 eV (2.1%), which passes the limit of 3% that was set beforehand, as do its trends."], "members": [{"member": "e⁻ + TiMeF3 → TiF3⁺ + CH3 + 2 e⁻", "ωB97M-V": 11.85, "PBE0-D3(BJ)": 11.77, "r²SCAN-D4": 11.58, "B2GP-PLYP-D3(BJ)": 11.78, "CCSD(T)": 11.91}, {"member": "e⁻ + ZrMeF3 → ZrF3⁺ + CH3 + 2 e⁻", "ωB97M-V": 11.06, "PBE0-D3(BJ)": 11.0, "r²SCAN-D4": 10.82, "B2GP-PLYP-D3(BJ)": 11.06, "CCSD(T)": 11.08}, {"member": "e⁻ + HfMeF3 → HfF3⁺ + CH3 + 2 e⁻", "ωB97M-V": 11.5, "PBE0-D3(BJ)": 11.42, "r²SCAN-D4": 11.29, "B2GP-PLYP-D3(BJ)": 11.46, "CCSD(T)": 11.44}, {"member": "e⁻ + MoMeF3 → MoF3⁺ + CH3 + 2 e⁻", "ωB97M-V": 11.79, "PBE0-D3(BJ)": 11.78, "r²SCAN-D4": 11.58, "B2GP-PLYP-D3(BJ)": 11.76, "CCSD(T)": 11.8}, {"member": "e⁻ + RuMeF3 → RuF3⁺ + CH3 + 2 e⁻", "note": "The methods disagree on the spin of RuF3⁺: the quintet is lower in PBE0-D3(BJ) and r²SCAN-D4, by up to 0.10 eV. The relaxed RuF3⁺ is taken as the triplet in every method. The singlet of RuMeF3 lies too close to its triplet to be sure of its spin.", "ωB97M-V": 12.74, "PBE0-D3(BJ)": 12.65, "r²SCAN-D4": 12.47, "B2GP-PLYP-D3(BJ)": 12.64, "CCSD(T)": 12.79}, {"member": "e⁻ + IrMeF3 → IrF3⁺ + CH3 + 2 e⁻", "note": "The methods disagree on the spin of IrF3⁺: the quartet is lower in PBE0-D3(BJ) and r²SCAN-D4, by up to 0.18 eV. The relaxed IrF3⁺ is taken as the doublet in every method. The spin–orbit shift, which is only rough for a transition metal's ions, is 0.40 eV for this value. Its own record has more doubts.", "ωB97M-V": 12.93, "PBE0-D3(BJ)": 12.94, "r²SCAN-D4": 12.94, "B2GP-PLYP-D3(BJ)": 12.87, "CCSD(T)": 12.94}, {"member": "e⁻ + SiMeF3 → SiF3⁺ + CH3 + 2 e⁻", "ωB97M-V": 13.44, "PBE0-D3(BJ)": 13.46, "r²SCAN-D4": 13.3, "B2GP-PLYP-D3(BJ)": 13.38, "CCSD(T)": 13.45}, {"member": "e⁻ + GeMeF3 → GeF3⁺ + CH3 + 2 e⁻", "ωB97M-V": 13.77, "PBE0-D3(BJ)": 13.73, "r²SCAN-D4": 13.59, "B2GP-PLYP-D3(BJ)": 13.74, "CCSD(T)": 13.79}, {"member": "e⁻ + SnMeF3 → SnF3⁺ + CH3 + 2 e⁻", "ωB97M-V": 13.2, "PBE0-D3(BJ)": 13.12, "r²SCAN-D4": 12.96, "B2GP-PLYP-D3(BJ)": 13.18, "CCSD(T)": 13.22}], "agreement": {"margin": 0.05, "all methods": {"on_each_member's_sign": {"agree": 9, "disagree": 0}, "on_each_pair's_order": {"agree": 34, "disagree": 0, "too_close_to_tell": 2}}, "PBE0-D3(BJ) against ωB97M-V": {"on_each_member's_sign": {"agree": 9, "disagree": 0}, "on_each_pair's_order": {"agree": 35, "disagree": 0, "too_close_to_tell": 1}, "mean_difference": -0.0456, "mean_absolute_difference_as_percent_of_the_mean_size": 0.4, "mean_absolute_difference_in_changes_between_members_as_percent_of_their_mean_size": 4.3}, "r²SCAN-D4 against ωB97M-V": {"on_each_member's_sign": {"agree": 9, "disagree": 0}, "on_each_pair's_order": {"agree": 34, "disagree": 0, "too_close_to_tell": 2}, "mean_difference": -0.194, "mean_absolute_difference_as_percent_of_the_mean_size": 1.6, "mean_absolute_difference_in_changes_between_members_as_percent_of_their_mean_size": 8.1}, "B2GP-PLYP-D3(BJ) against ωB97M-V": {"on_each_member's_sign": {"agree": 9, "disagree": 0}, "on_each_pair's_order": {"agree": 35, "disagree": 0, "too_close_to_tell": 1}, "mean_difference": -0.0456, "mean_absolute_difference_as_percent_of_the_mean_size": 0.4, "mean_absolute_difference_in_changes_between_members_as_percent_of_their_mean_size": 3.1}, "CCSD(T) against ωB97M-V": {"on_each_member's_sign": {"agree": 9, "disagree": 0}, "on_each_pair's_order": {"agree": 36, "disagree": 0}, "mean_difference": 0.0156, "mean_absolute_difference_as_percent_of_the_mean_size": 0.2, "mean_absolute_difference_in_changes_between_members_as_percent_of_their_mean_size": 3.1}}}, {"quantity": "the threshold at 0 K of dissociative attachment, with the electron on what remains, in eV", "methods_and_checks": ["A threshold is the least energy that an electron has to bring for the parts at rest, with no barrier or resonance calculated, and a negative one means that the step gives out energy. Single points in PySCF, in a triple-zeta basis with diffuse functions (quadruple zeta for CCSD(T)), on ωB97X-D3(BJ) structures, with a shared spin–orbit shift and, unless the value is vertical, zero-point energy. A member may never have been made. Each ion has the lowest form that any start reached. Other isomers weren't searched for, and may lie lower. Thresholds of attachment aren't checked against measurements."], "members": [{"member": "e⁻ + TiMeF3 → TiF3⁻ + CH3", "note": "In the reference determinant of CCSD(T), TiF3⁻ is a mixture of spins (⟨S²⟩ is 0.57, against 0.00 for a pure singlet), which makes CCSD(T) less sure.", "ωB97M-V": 1.31, "PBE0-D3(BJ)": 1.51, "r²SCAN-D4": 1.67, "B2GP-PLYP-D3(BJ)": 1.51, "CCSD(T)": 1.53}, {"member": "e⁻ + ZrMeF3 → ZrF3⁻ + CH3", "ωB97M-V": 2.16, "PBE0-D3(BJ)": 2.19, "r²SCAN-D4": 2.14, "B2GP-PLYP-D3(BJ)": 2.1, "CCSD(T)": 2.03}, {"member": "e⁻ + HfMeF3 → HfF3⁻ + CH3", "ωB97M-V": 2.26, "PBE0-D3(BJ)": 2.24, "r²SCAN-D4": 2.22, "B2GP-PLYP-D3(BJ)": 2.18, "CCSD(T)": 2.09}, {"member": "e⁻ + MoMeF3 → MoF3⁻ + CH3", "note": "The triplet of MoF3⁻ lies too close to its quintet to be sure of its spin.", "ωB97M-V": 1.06, "PBE0-D3(BJ)": 1.06, "r²SCAN-D4": 1.09, "B2GP-PLYP-D3(BJ)": 1.05, "CCSD(T)": 0.97}, {"member": "e⁻ + RuMeF3 → RuF3⁻ + CH3", "note": "The singlet of RuMeF3 lies too close to its triplet to be sure of its spin.", "ωB97M-V": -0.97, "PBE0-D3(BJ)": -0.74, "r²SCAN-D4": -0.53, "B2GP-PLYP-D3(BJ)": -0.97, "CCSD(T)": -1.02}, {"member": "e⁻ + IrMeF3 → IrF3⁻ + CH3", "note": "The doublet of IrMeF3 lies too close to its quartet to be sure of its spin. The doublet of IrF3⁻ lies too close to its quartet to be sure of its spin.", "ωB97M-V": -0.85, "PBE0-D3(BJ)": -0.63, "r²SCAN-D4": -0.47, "B2GP-PLYP-D3(BJ)": -0.82, "CCSD(T)": -0.9}, {"member": "e⁻ + SiMeF3 → SiF3⁻ + CH3", "ωB97M-V": 1.89, "PBE0-D3(BJ)": 1.93, "r²SCAN-D4": 1.89, "B2GP-PLYP-D3(BJ)": 1.96, "CCSD(T)": 1.99}, {"member": "e⁻ + GeMeF3 → GeF3⁻ + CH3", "ωB97M-V": -0.16, "PBE0-D3(BJ)": -0.08, "r²SCAN-D4": -0.22, "B2GP-PLYP-D3(BJ)": -0.08, "CCSD(T)": 0.0}, {"member": "e⁻ + SnMeF3 → SnF3⁻ + CH3", "ωB97M-V": -1.09, "PBE0-D3(BJ)": -1.06, "r²SCAN-D4": -1.22, "B2GP-PLYP-D3(BJ)": -1.17, "CCSD(T)": -1.05}], "agreement": {"margin": 0.05, "all methods": {"on_each_member's_sign": {"agree": 8, "disagree": 0, "too_close_to_tell": 1}, "on_each_pair's_order": {"agree": 33, "disagree": 0, "too_close_to_tell": 3}}, "PBE0-D3(BJ) against ωB97M-V": {"on_each_member's_sign": {"agree": 9, "disagree": 0}, "on_each_pair's_order": {"agree": 35, "disagree": 0, "too_close_to_tell": 1}, "mean_difference": 0.09, "mean_absolute_difference_as_percent_of_the_mean_size": 7.2, "mean_absolute_difference_in_changes_between_members_as_percent_of_their_mean_size": 6.9}, "r²SCAN-D4 against ωB97M-V": {"on_each_member's_sign": {"agree": 9, "disagree": 0}, "on_each_pair's_order": {"agree": 36, "disagree": 0}, "mean_difference": 0.107, "mean_absolute_difference_as_percent_of_the_mean_size": 12.4, "mean_absolute_difference_in_changes_between_members_as_percent_of_their_mean_size": 15.0}, "B2GP-PLYP-D3(BJ) against ωB97M-V": {"on_each_member's_sign": {"agree": 9, "disagree": 0}, "on_each_pair's_order": {"agree": 36, "disagree": 0}, "mean_difference": 0.0167, "mean_absolute_difference_as_percent_of_the_mean_size": 5.2, "mean_absolute_difference_in_changes_between_members_as_percent_of_their_mean_size": 6.4}, "CCSD(T) against ωB97M-V": {"on_each_member's_sign": {"agree": 8, "disagree": 0, "too_close_to_tell": 1}, "on_each_pair's_order": {"agree": 34, "disagree": 0, "too_close_to_tell": 2}, "mean_difference": 0.00333, "mean_absolute_difference_as_percent_of_the_mean_size": 8.6, "mean_absolute_difference_in_changes_between_members_as_percent_of_their_mean_size": 9.8}}}]}